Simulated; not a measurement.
{"formula": "Na6SrI8", "space_group": "Fm-3m", "property": "orbital make-up of the electronic states", "method": {"name": "r²SCAN+rVV10, with Löwdin's projections of the states", "program": "our DFT code", "known_error": "In our tests on 61 crystals, our DFT code and VASP agreed within 0.05 eV on a centre and 1 point on a share nine times in ten, but another choice of orbitals often changes a share by 10 to 60% of itself, and typically moves a centre by 0.1 eV, or by 0.3 for an early metal's d and 0.7 for a metal's p."}, "notes": ["Our DFT code projects the states on free atoms' orbitals, made orthogonal by Löwdin's method, and our own script averages over energy, so counts and shares are approximate.", "A shell's centre is the mean energy of the middle 80% of its filled states, over all its element's atoms, and its marks are the means around their 10% and 90% points. Its count includes its share of the bonds, so a formally empty shell has one too.", "Energies are from the valence-band top, and states are counted down to −17 eV. A shell may have gaps between its marks, so its centre is a mean and needn't be a level. Weight in a distant band can pull a mark far out, and the centre too.", "The shares of the highest filled and the lowest empty state are means over any states that are degenerate with them. Those within 0.3 eV can differ, since a flatter band nearby can outweigh that state.", "The empty d shell of Sr is projected on for the shares, and not for the counts.", "The d shell of Sr is wide enough to take in part of the neighbours' states, so its weight in the filled states can be too high.", "These states are calculated without spin–orbit coupling, which would split I 5p.", "The remaining notes are on the crystal's structure and ground state.", "The gap of a halide in r²SCAN+rVV10 is typically 25 to 35% too narrow, by our tests.", "With spin–orbit coupling a gap in r²SCAN+rVV10 is usually too narrow, so it needn't be nearer the real one than the gap without."], "caution": "Some of these results are doubtful; see the notes after them.", "structure": {"cell": {"a": 12.84}, "sites": [["Na", "24d", 0, 0.25, 0.25], ["Sr", "4a", 0, 0, 0], ["I", "8c", 0.25, 0.25, 0.25], ["I", "24e", 0.2536, 0, 0]], "relaxed_in": "r²SCAN+rVV10", "starting_structure": "a calculated one from the Alexandria database"}, "values": {"filled_shells": {"I 5p": {"electrons_per_atom": 5.7, "centre_eV": -0.97, "lower_mark_eV": -1.9, "upper_mark_eV": -0.3}}, "shares_within_0.3_eV_of_the_valence_band_top_percent": {"I 5p": 99, "Sr 4d": 1, "the rest": 1}, "shares_within_0.3_eV_of_the_conduction_band_bottom_percent": {"I 5p": 3, "the rest": 97}, "shares_of_the_highest_filled_state_percent": {"I 5p": 99, "the rest": 1}, "shares_of_the_lowest_empty_state_percent": {"the rest": 100}}, "ground_state": {"method": "r²SCAN+rVV10", "program": "our DFT code", "energy_above_hull_meV_per_atom": 7, "magnetic_order": "none"}, "notes_on_the_results": {"notes": ["The rest of the states lies in shells that aren't named, such as most elements' outer s, or in no orbital, as between the atoms. At the conduction-band bottom it is so large that the named shells are a poor description. Most metals' empty p shells aren't projected on, so their neighbours' counts and shares take in part of that weight."]}, "run_times": {"this_property": ["Our DFT code, r²SCAN+rVV10 single point with density of states, 2 runs (15 atoms, 4×4×4 k-mesh, 8×8×8 k-mesh for the density of states): 11 to 21 s each on 16 vCPUs.", "Of these, the runs added for the analysis of the shells (methods run: r²SCAN+rVV10) used 5.6 vCPU-minutes.", "Of these, the runs added for the analysis of the band edges (methods run: r²SCAN+rVV10) used 2.9 vCPU-minutes.", "A calculation may also rest on runs that weren't added for it."]}}